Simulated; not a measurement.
{"formula": "PtAg6Au8", "space_group": "R-3", "property": "orbital make-up of the electronic states", "method": {"name": "r²SCAN, with Löwdin's projections of the states", "program": "our DFT code", "known_error": "In our tests on 61 crystals, our DFT code and VASP agreed within 0.05 eV on a centre and 1 point on a share nine times in ten, but another choice of orbitals often changes a share by 10 to 60% of itself, and typically moves a centre by 0.1 eV, or by 0.3 for an early metal's d and 0.7 for a metal's p."}, "notes": ["Our DFT code projects the states on free atoms' orbitals, made orthogonal by Löwdin's method, and our own script averages over energy, so counts and shares are approximate.", "A shell's centre is the mean energy of the middle 80% of its filled states, over all its element's atoms, and its marks are the means around their 10% and 90% points. Its count includes its share of the bonds, so a formally empty shell has one too.", "Energies are from the Fermi level, and states are counted down to −12 eV. A shell may have gaps between its marks, so its centre is a mean and needn't be a level. Weight in a distant band can pull a mark far out, and the centre too.", "Densities of states are of both spins, and are converged to about 5%, except beside narrow peaks and in dips. Those at the Fermi level are averaged over about 0.1 eV, so beside a steep edge they take in its tail.", "These states are calculated without spin–orbit coupling, which would split Au 5d and Pt 5d."], "caution": "Some of these results are doubtful; see the notes after them.", "values": {"filled_shells": {"Pt 5d": {"electrons_per_atom": 9.3, "centre_eV": -2.45, "lower_mark_eV": -5.5, "upper_mark_eV": -1.0}, "Ag 4d": {"electrons_per_atom": 9.9, "centre_eV": -4.48, "lower_mark_eV": -6.0, "upper_mark_eV": -2.9}, "Au 5d": {"electrons_per_atom": 9.8, "centre_eV": -4.23, "lower_mark_eV": -6.1, "upper_mark_eV": -2.3}}, "states_at_the_fermi_level_per_eV_per_atom": 0.27, "mean_states_per_eV_per_atom_in_ranges_from_the_fermi_level": {"−1.5 to 0 eV": 0.35, "−0.3 to 0 eV": 0.3, "0 to 0.3 eV": 0.23, "0 to 1.5 eV": 0.28}, "shares_at_the_fermi_level_percent": {"Au 5d": 16, "Pt 5d": 10, "Ag 4d": 7, "the rest": 68}, "states_at_the_fermi_level_per_eV_per_atom_of_its_element": {"Pt 5d": 0.39, "Ag 4d": 0.047, "Au 5d": 0.082}}, "structure": {"cell": {"a": 7.224, "c": 17.584}, "sites": [["Pt", "3a", 0, 0, 0], ["Ag", "18f", 0.0206, 0.2448, 0.7081], ["Au", "6c", 0, 0, 0.4195], ["Au", "18f", 0.0545, 0.8027, 0.1326]], "relaxed_in": "r²SCAN", "starting_structure": "a calculated one from the Alexandria database"}, "ground_state": {"method": "r²SCAN", "program": "our DFT code", "energy_above_hull_meV_per_atom": 64, "magnetic_order": "none"}, "notes_on_the_results": {"notes": ["Within 1.5 eV of the Fermi level the density of states, per eV and atom and averaged over about 0.1 eV, is highest (0.96) at the lower end of that range. Within 1.5 eV of the Fermi level it is lowest (0.23) at +0.10 eV.", "The rest of the states lies in shells that aren't named, such as most elements' outer s, or in no orbital, as between the atoms. At the Fermi level it is so large that the named shells are a poor description. Most metals' empty p shells aren't projected on, so their neighbours' counts and shares take in part of that weight."]}, "run_times": {"this_property": ["Our DFT code, r²SCAN single point with density of states (15 atoms, 6×6×6 k-mesh, 11×11×11 k-mesh for the density of states): 31 s on 16 vCPUs (AMD EPYC)."]}}